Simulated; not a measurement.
{"series": "Planar faults in zinc-blende CdS", "what_changes": "the fault or slip", "about": "These values are gathered from the members' own records, and the series may have further members that aren't given here. A pair of members is compared in the methods that have both. The methods disagree on it if two put it in opposite orders, each by more than any stated margin, and it's otherwise too close to tell if one is within that margin. Signs are counted likewise. A percentage is null where the mean size is within the margin. Agreement between methods doesn't show that they're right.", "quantities": [{"quantity": "the fault's energy, in mJ/m²", "methods_and_checks": [{"for": ["coherent twin boundary on (1 1 1)", "extrinsic stacking fault on (1 1 1)", "inclusion of four hexagonally stacked layers on (1 1 1)", "intrinsic stacking fault on (1 1 1)", "twin lamella three spacings thick on (1 1 1)"], "about": "r²SCAN relaxed a member in the DFT code, with plane waves and PAW, and any other functional is a single point on that structure, scaled to its own volume but for HSE06 and TASK. Against measured intrinsic, I2 and single Shockley faults in 20 semiconductors, the median error was 10% (6 mJ/m²) in r²SCAN, 11% in HSE06, 18% in PBEsol and 29% in LDA. r²SCAN missed by a factor of 1.7 to 4.6 in ZnO, where it was low, and in GaN, InN, BeO, ZnS and ZnSe, where it was high. Other stackings' energies weren't checked."}, {"for": ["shifted antiphase boundary on (1 1 0)"], "about": "r²SCAN relaxed a member in the DFT code, with plane waves and PAW, and any other functional is a single point on that structure, scaled to its own volume but for HSE06 and TASK. Boundaries of this sort haven't been checked against measurements."}], "members": [{"member": "coherent twin boundary on (1 1 1)", "r2SCAN": -5.8, "HSE06": -5.7, "PBEsol": -3.5, "LDA": -2.3}, {"member": "extrinsic stacking fault on (1 1 1)", "r2SCAN": -11.6, "HSE06": -11.4, "PBEsol": -7.0, "LDA": -4.6}, {"member": "inclusion of four hexagonally stacked layers on (1 1 1)", "r2SCAN": -22.9, "HSE06": -22.5, "PBEsol": -13.7, "LDA": -8.7}, {"member": "intrinsic stacking fault on (1 1 1)", "r2SCAN": -11.5, "HSE06": -11.3, "PBEsol": -6.9, "LDA": -4.4}, {"member": "shifted antiphase boundary on (1 1 0)", "r2SCAN": 352.0, "HSE06": 335.0, "PBEsol": 348.0, "LDA": 406.0}, {"member": "twin lamella three spacings thick on (1 1 1)", "r2SCAN": -11.6, "HSE06": -11.4, "PBEsol": -7.0, "LDA": -4.6}], "agreement": {"margin": 2.0, "all methods": {"on_each_member's_sign": {"agree": 6, "disagree": 0}, "on_each_pair's_order": {"agree": 12, "disagree": 0, "too_close_to_tell": 3}}, "HSE06 against r2SCAN": {"on_each_member's_sign": {"agree": 6, "disagree": 0}, "on_each_pair's_order": {"agree": 12, "disagree": 0, "too_close_to_tell": 3}, "mean_difference": -2.65, "mean_absolute_difference_as_percent_of_the_mean_size": 4.4, "mean_absolute_difference_in_changes_between_members_as_percent_of_their_mean_size": 4.6}, "PBEsol against r2SCAN": {"on_each_member's_sign": {"agree": 6, "disagree": 0}, "on_each_pair's_order": {"agree": 12, "disagree": 0, "too_close_to_tell": 3}, "mean_difference": 3.55, "mean_absolute_difference_as_percent_of_the_mean_size": 7.1, "mean_absolute_difference_in_changes_between_members_as_percent_of_their_mean_size": 3.9}, "LDA against r2SCAN": {"on_each_member's_sign": {"agree": 6, "disagree": 0}, "on_each_pair's_order": {"agree": 12, "disagree": 0, "too_close_to_tell": 3}, "mean_difference": 15.5, "mean_absolute_difference_as_percent_of_the_mean_size": 22.3, "mean_absolute_difference_in_changes_between_members_as_percent_of_their_mean_size": 14.5}}}, {"quantity": "the narrowing of the gap in the repeated cell, in eV", "methods_and_checks": ["Repeating the fault confines an edge that it doesn't bind, which lessens a narrowing or makes it negative. A lone fault has no such part. r²SCAN relaxed a member in the DFT code, with plane waves and PAW, and any other functional is a single point on that structure, scaled to its own volume but for HSE06 and TASK. Against 12 measured falls of an exciton's energy at stacking faults, HSE06's narrowing had a median error of 23% (0.03 eV). It was within 15% for six of seven faults in 4H-SiC and 78% too large for the (4,1) fault, and 31 to 52% too small in GaN, ZnO and GaAs. Other boundaries' levels weren't checked. Cells half as long again moved five narrowings by 0.02 eV (14%) on average, and more than doubled 3C-SiC's, which is polar."], "members": [{"member": "coherent twin boundary on (1 1 1)", "HSE06": -0.007, "r2SCAN": -0.007, "TASK": -0.008}, {"member": "extrinsic stacking fault on (1 1 1)", "HSE06": -0.001, "r2SCAN": -0.002, "TASK": 0.0}, {"member": "inclusion of four hexagonally stacked layers on (1 1 1)", "HSE06": 0.008, "r2SCAN": 0.006, "TASK": 0.013}, {"member": "intrinsic stacking fault on (1 1 1)", "HSE06": -0.003, "r2SCAN": -0.003, "TASK": -0.003}, {"member": "shifted antiphase boundary on (1 1 0)", "HSE06": 0.065, "r2SCAN": 0.058, "TASK": 0.068}, {"member": "twin lamella three spacings thick on (1 1 1)", "HSE06": -0.005, "r2SCAN": -0.005, "TASK": -0.005}], "agreement": {"margin": 0.01, "all methods": {"on_each_member's_sign": {"agree": 1, "disagree": 0, "too_close_to_tell": 5}, "on_each_pair's_order": {"agree": 7, "disagree": 0, "too_close_to_tell": 8}}, "r2SCAN against HSE06": {"on_each_member's_sign": {"agree": 1, "disagree": 0, "too_close_to_tell": 5}, "on_each_pair's_order": {"agree": 7, "disagree": 0, "too_close_to_tell": 8}, "mean_difference": -0.00167, "mean_absolute_difference_as_percent_of_the_mean_size": 11.2, "mean_absolute_difference_in_changes_between_members_as_percent_of_their_mean_size": 10.5}, "TASK against HSE06": {"on_each_member's_sign": {"agree": 1, "disagree": 0, "too_close_to_tell": 5}, "on_each_pair's_order": {"agree": 8, "disagree": 0, "too_close_to_tell": 7}, "mean_difference": 0.00133, "mean_absolute_difference_as_percent_of_the_mean_size": 11.2, "mean_absolute_difference_in_changes_between_members_as_percent_of_their_mean_size": 10.0}}}]}